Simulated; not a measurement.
{"formula": "PtBi", "space_group": "P6_3/mmc", "property": "dilute substitutional solute", "of": {"solute": "Mo"}, "method": {"name": "r²SCAN supercell, relaxed in a fixed cell and corrected for its strain", "program": "dft", "known_error": "In pure non-magnetic metals, plain r²SCAN missed 22 measured heats of solution by 0.13 eV on average and up to 0.5, 32 changes of volume by 0.6 Å³ and up to 3.8, with transition metals' the worst, and 18 bindings with a vacancy by 0.07 eV and up to 0.2, and all three heats at saturation were 0.3 to 0.7 eV too high; no compound was checked."}, "notes": ["One atom of Mo took the place of one of Bi or Pt in a supercell of 48 atoms that repeats every 10.4 Å, and the atoms were relaxed in the fixed cell. Each of two unlike sites was calculated.", "The values leave out spin–orbit coupling."], "caution": "The crystal's structure or ground state is in some doubt; see the notes after the results.", "structure": {"cell": {"a": 4.381, "c": 5.539}, "sites": [["Pt", "2a", 0, 0, 0], ["Bi", "2c", "1/3", "2/3", 0.25]], "relaxed_in": "r²SCAN", "starting_structure": "a measured one from the Crystallography Open Database"}, "values": {"replaces": "Bi", "heat_of_solution_from_its_element_eV": 1.34, "chemical_potential_of_the_replaced_atom_for_that_heat_from_its_element_eV": -0.56, "heat_of_solution_at_saturation_eV": 2.22, "change_of_volume_Å3_per_solute_atom": -9.0, "solute_moment_μB": 1.4}, "ground_state": {"method": "r²SCAN", "program": "dft", "energy_above_hull_meV_per_atom": 0, "magnetic_order": "none"}, "notes_on_the_results": {"notes": ["Its heat of solution on Bi is 1.34 eV, counted from bcc Mo (space group Im-3m). That is for the growth of the host that favours the solute most, with a chemical potential, counted from the element at 0 K, of −0.56 eV for Bi, in equilibrium with elemental Pt. The heat would be 1.86 eV on Pt, in the growth that favours each. So those differences needn't be site preferences. The Mo prefers the site of Bi to that of Pt by 0.80 eV where the host is grown poorest in Bi, and the site of Bi to that of Pt by 0.23 eV where it is poorest in Pt. At saturation the heat on Bi is 2.22 eV, with chemical potentials, counted from the elements at 0 K, of −0.59 eV for Mo and −0.27 eV for Bi, in equilibrium with solid PtBi₂ from the Materials Project and solid MoPt₂ from the Materials Project. The higher the heat at saturation, the less dissolves.", "With the Mo on Bi, relaxing moves the nearest atoms: 6 Pt by 0.18 Å inwards. The Mo stays on the site, and as nearest neighbours has 6 Pt at 2.71 Å. By the cell's stress and the host's bulk modulus, each atom of Mo would shrink the crystal by 9.0 Å³, or 39% of a mean atom's volume. For the fixed cell's strain, 0.02 eV has been taken off its energy there. The Mo has a moment of 1.40 μB. A real solute's may fluctuate or be screened, which this calculation can't show, and its size and heat depend on it. The cell has a net moment of 1.82 μB, along the solute's.", "On Pt the Mo would change the volume by +2.0 Å³, has a moment of 1.56 μB, and has 2 Pt at 2.73 Å and 6 Bi at 2.91 Å.", "No site between the atoms was calculated. Each cell was relaxed again after the Mo had been pushed 0.3 Å off its place, so that no symmetry could hold it. That gained no more than 0.02 eV. A lower form may still have been missed. Zero-point motion and the entropy of vibrations are left out.", "The remaining notes are on the crystal's structure and ground state.", "Learned potentials relaxed some other structures of this formula and put them higher, and DFT didn't calculate them, so one may still be lower."]}, "run_times": {"this_property": ["Choice of a supercell: 4 s on 16 vCPUs (AMD EPYC).", "r²SCAN single point, 3 runs (4 atoms, 1,536 k-points): 11 to 13 s each on 4 vCPUs, summing to 36 s.", "r²SCAN single point, 4 runs (48 atoms, spin-polarised): from 50 s (3×3×3 k-mesh) to 3.4 min (128 k-points) on 16 vCPUs (AMD EPYC), summing to 8.2 min.", "r²SCAN relaxation in a fixed cell, 8 runs (48 atoms, 3×3×3 k-mesh): from 29 s (4 steps) to 5.5 min (spin-polarised, 6 steps) on 16 vCPUs (AMD EPYC), summing to 15 min.", "Together these used 6.1 vCPU-hours.", "Its runs, timed or not, include those on the perfect crystal, but not any shared ones behind its elements' energies and its competing phases."]}}